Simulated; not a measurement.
{"formula": "Sc2TiCo3", "space_group": "Cmmm", "property": "plasma frequency and Fermi velocity", "method": {"name": "r²SCAN", "program": "The DFT code and BoltzTraP2 26.3.1", "known_error": "In our tests on 28 metals, its plasma frequencies missed the measured ones by 13% in the median and were mostly too high, most of all in the magnets Fe and FeSn, at 1.7 and 2.6 times the measured."}, "notes": ["BoltzTraP2 interpolated the bands from 375 irreducible k-points. The sums over the Fermi surface are at 300 K, without spin–orbit coupling. The plasma frequency is Drude's, unscreened. All electrons are taken to have one mean free path λ, which isn't calculated. Correlations that make electrons heavier are left out.", "These are the figures of the magnetic order that is given, and can change much with that order.", "The remaining notes are on the crystal's structure and ground state.", "r²SCAN puts the magnetic metals Cr, Fe and Co too low in energy beside many of their compounds, so one that has been made can seem unstable, most of all where that element is among its competing phases.", "r²SCAN can give a metal moments that are too large, or that the real one lacks, and can choose the wrong order."], "structure": {"cell": {"a": 4.379, "b": 13.116, "c": 3.075}, "sites": [["Sc", "4i", 0, 0.3335, 0], ["Ti", "2a", 0, 0, 0], ["Co", "2c", 0.5, 0, 0.5], ["Co", "4j", 0, 0.1561, 0.5]], "relaxed_in": "r²SCAN", "starting_structure": "a calculated one from the Alexandria database"}, "values": {"plasma_frequency_eV": 4.62, "rms_fermi_velocity_1e5_m_per_s": 5.91, "resistivity_times_mean_free_path_1e-16_ohm_m2": 13.9, "lowest_plasma_frequency_eV": 4.13, "highest_plasma_frequency_eV": 4.91, "resistivity_times_mean_free_path_along_best_axis_1e-16_ohm_m2": 12.3, "resistivity_times_mean_free_path_along_worst_axis_1e-16_ohm_m2": 17.8, "spin_polarisation_of_current_percent": 68}, "ground_state": {"method": "r²SCAN", "program": "dft", "energy_above_hull_meV_per_atom": 7, "magnetic_order": "ferrimagnetic"}, "notes_on_the_results": {"notes": ["The plasma frequency is 4.91 eV along c, 4.78 along a and 4.13 along b, with a root mean square of 4.62.", "The resistivity times λ is 12.3 × 10⁻¹⁶ Ω m² along c, 12.7 along a and 17.8 along b, with a harmonic mean of 13.9.", "The mean plasma frequency is 4.24 eV for the majority spin and 1.84 eV for the minority spin, which add in squares. In these sums the two spins have 0.27 and 0.08 states per eV and atom, with root-mean-square velocities of 6.14 and 4.99 × 10⁵ m/s. With one relaxation time, the current's spin polarisation is 68%, in favour of the majority spin."]}, "run_times": {"this_property": ["r²SCAN single point with band energies, 3 runs (6 atoms, 972 k-points, spin-polarised): from 15 s (bands at 152 k-points) to 20 s (bands at 320 k-points) on 16 vCPUs (AMD EPYC), summing to 50 s.", "BoltzTraP2, band interpolation and Boltzmann transport, 2 runs (6 atoms, 10 bands): 9 s (152 irreducible k-points) and 9 s (375 irreducible k-points) on 4 vCPUs (AMD EPYC).", "Together these used 15 vCPU-minutes."]}}